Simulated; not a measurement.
{"subject": "Segregation of Ga to the coincidence interface of Mo(110) with N-terminated TiN(111)", "series": ["Guests at the coincidence interface of Mo(110) with N-terminated TiN(111), in which the guest changes", "Ga at the interfaces of Mo (bcc), in which the other material or the faces that meet changes"], "method": "Plane-wave PAW r²SCAN, at a cutoff of 510 eV, with no spin–orbit coupling, zero-point energy or entropy. The periodic cell has 174 sites and one guest for every 0.98 nm² of the interface, 7.7 Å from its images. Its size is fixed, and its second interface, whose atoms are held, is 12.5 Å away across the Mo. The learned potential PET-MAD proposed forms at the interface from 42 starts. r²SCAN relaxed 7 of those forms, mostly the likeliest to be lowest. The perfect crystal, in a cell of 128 sites, was searched likewise. The starts had the guest both on sites and in holes, and an atom that it replaces goes to the perfect crystal. A guest beside a vacancy wasn't tried, and a large one may lie lower there. Nor was it tried on the sites of the TiN or inside that, where it may lie lower. Relaxations ran to 0.015 eV/Å, looser than the program's default, on 4 k-points with a Gaussian smearing of 0.25 eV. Each energy is a single point on 27 k-points, at a smearing of 0.15 eV, with a search for lower electronic states, extrapolated to no smearing. In those the program solves a few k-points and interpolates to the rest, which isn't its default, and the search's trials take a coarser mesh. The other cells' meshes are about as dense. The other methods are such single points on r²SCAN's lowest structures, scaled to their own volume of Mo: PBEsol (480 eV, lengths × 0.9932) and RPBE (480 eV, lengths × 1.008). Neighbours are an element's atoms up to 1.25 times as far as its nearest. A segregation energy is a form's energy less that of the guest's lowest form in the perfect crystal, so a negative one means that the interface binds it. Whether the guest would dissolve or precipitate isn't tested.", "known_errors": "In our tests on 6 cases at interfaces, twice the area moved the lowest segregation energy by 0.04 eV on average (8% of the mean size, and at most 0.11 eV), and the change in the work of separation by 0.07 eV on average (8% of the mean size, and at most 0.18 eV). Harder searches on other potentials found a form over 0.05 eV lower, in the bulk or at the interface, in none of 20 random cases, and on the faces in 4 of 20. None of those tests had a compound wire or SiO2. ", "lab_check": "Too few measurements could be compared to pass or fail our segregation energies at interfaces. Against the only one, a loosely measured enthalpy at Al's interface with Al₂O₃, r²SCAN bound the guest too weakly, by 57% of the measured size.", "clean_interface": {"method": "r²SCAN", "surface_cells_of_wire_and_partner": [14, 13], "angle_between_their_shortest_lattice_vectors_deg": 0.8, "wire_strain_percent": 0, "partner_principal_strains_percent": [0.2, -2.7], "wire_thickness_A": 12.5, "partner_thickness_A": 8.9, "wire_atoms_in_a_full_layer": 14, "wire_atoms_added_at_the_interface": -1, "wires_outer_layers": [{"atoms": 13, "spacing_from_the_partners_first_layer_A": 1.27}], "pairs_across_the_interface": {"Mo-N": {"shortest_A": 2.07, "within_2.7_A": {"pairs_per_nm2": 39.7, "mean_A": 2.13}}, "Mo-Ti": {"shortest_A": 2.92, "within_3.77_A": {"pairs_per_nm2": 39.7, "mean_A": 3.05}}}, "work_of_separation_J_m2": 5.24, "parted_face": "The faces keep the interface's own arrangement or number of atoms, so they aren't both perfect.", "work_of_adhesion_against_a_perfect_face_J_m2": 4.75, "work_of_parting_one_layer_within_the_wire_J_m2": 5.84, "found_by": "learned potentials' searches over translations and the number of the wire's atoms, with the lowest forms relaxed in r²SCAN. The orientation and termination were chosen, and the interface was kept sharp."}, "in_the_perfect_crystal": [{"form": "in place of Mo", "r²SCAN": {"site_without_the_guest": {"neighbours": "14 Mo at a mean 2.91 Å", "Voronoi_volume_A3": 15.6}, "guest_to_neighbours_A": {"Mo": [2.76, 2.76, 2.76, 2.76, 2.76, 2.76, 2.76, 2.76, 3.11, 3.11, 3.11, 3.11, 3.11, 3.11]}, "guest_Voronoi_volume_A3": 15.9, "largest_move_of_the_host_A": 0.04, "guest_Bader_charge_e": -0.21}}], "at_the_interface": [{"form": "in place of Mo, 3.0 Å from the plane", "such_places_per_nm2": 1.02, "r²SCAN": {"site_without_the_guest": {"neighbours": "13 Mo at a mean 2.92 Å", "Voronoi_volume_A3": 16.2}, "guest_to_neighbours_A": {"Mo": [2.68, 2.7, 2.72, 2.73, 2.75, 2.8, 2.81, 2.94, 3.06, 3.12, 3.12, 3.13, 3.28]}, "guest_Voronoi_volume_A3": 16.3, "largest_move_of_the_host_A": 0.08, "guest_Bader_charge_e": -0.26, "segregation_energy_eV": -0.27}}, {"form": "in place of Mo, 3.0 Å from the plane", "such_places_per_nm2": 1.02, "r²SCAN": {"site_without_the_guest": {"neighbours": "13 Mo at a mean 2.91 Å", "Voronoi_volume_A3": 16.1}, "guest_to_neighbours_A": {"Mo": [2.67, 2.69, 2.72, 2.74, 2.74, 2.79, 2.82, 3.02, 3.03, 3.06, 3.09, 3.13, 3.29]}, "guest_Voronoi_volume_A3": 16.2, "largest_move_of_the_host_A": 0.1, "guest_Bader_charge_e": -0.26, "segregation_energy_eV": -0.23}}, {"form": "in place of Mo, 3.0 Å from the plane (the roomiest site)", "such_places_per_nm2": 1.02, "r²SCAN": {"site_without_the_guest": {"neighbours": "12 Mo at a mean 2.89 Å and 3 N at a mean 4.04 Å", "Voronoi_volume_A3": 16.3}, "guest_to_neighbours_A": {"Mo": [2.7, 2.72, 2.73, 2.74, 2.76, 2.79, 2.79, 2.87, 3.08, 3.12, 3.14, 3.25, 3.26]}, "guest_Voronoi_volume_A3": 16.4, "largest_move_of_the_host_A": 0.15, "guest_Bader_charge_e": -0.24, "segregation_energy_eV": -0.18}}, {"form": "in place of Mo, 3.0 Å from the plane", "such_places_per_nm2": 1.02, "r²SCAN": {"site_without_the_guest": {"neighbours": "13 Mo at a mean 2.90 Å", "Voronoi_volume_A3": 16.0}, "guest_to_neighbours_A": {"Mo": [2.67, 2.69, 2.73, 2.75, 2.76, 2.79, 2.82, 2.93, 3.08, 3.08, 3.1, 3.13, 3.22]}, "guest_Voronoi_volume_A3": 16.2, "largest_move_of_the_host_A": 0.08, "guest_Bader_charge_e": -0.26, "segregation_energy_eV": -0.16}}, {"form": "in place of Mo, 2.9 Å from the plane", "such_places_per_nm2": 1.02, "r²SCAN": {"site_without_the_guest": {"neighbours": "13 Mo at a mean 2.91 Å", "Voronoi_volume_A3": 16.0}, "guest_to_neighbours_A": {"Mo": [2.68, 2.7, 2.75, 2.76, 2.79, 2.79, 2.8, 2.86, 3.06, 3.1, 3.11, 3.14, 3.25]}, "guest_Voronoi_volume_A3": 16.3, "largest_move_of_the_host_A": 0.07, "guest_Bader_charge_e": -0.26, "segregation_energy_eV": -0.11}}, {"form": "in place of Mo, 2.9 Å from the plane", "such_places_per_nm2": 1.02, "r²SCAN": {"site_without_the_guest": {"neighbours": "12 Mo at a mean 2.87 Å", "Voronoi_volume_A3": 16.0}, "guest_to_neighbours_A": {"Mo": [2.69, 2.71, 2.76, 2.78, 2.78, 2.79, 2.81, 2.82, 3.04, 3.08, 3.11, 3.11, 3.36], "N": [3.7, 4.13, 4.28]}, "guest_Voronoi_volume_A3": 16.2, "largest_move_of_the_host_A": 0.07, "guest_Bader_charge_e": -0.25, "segregation_energy_eV": -0.07}}, {"form": "in place of Mo, 0.6 Å from the plane (the tightest site)", "such_places_per_nm2": 1.02, "r²SCAN": {"site_without_the_guest": {"neighbours": "3 N at a mean 2.13 Å and 10 Mo at a mean 2.96 Å", "Voronoi_volume_A3": 13.3}, "guest_to_neighbours_A": {"N": [2.28, 2.33, 2.39], "Mo": [2.58, 2.6, 2.88, 2.89, 2.89, 2.95, 2.98, 3.01, 3.07, 3.19]}, "guest_Voronoi_volume_A3": 13.8, "largest_move_of_the_host_A": 0.06, "guest_Bader_charge_e": 0.42, "segregation_energy_eV": 1.25}}], "lowest_form": {"segregation_energy_eV": {"r²SCAN": -0.27, "PBEsol": -0.23, "RPBE": -0.24}, "agreement": "The methods agree on the sign. In r²SCAN, PBEsol and RPBE the interface binds the guest. They span 0.04 eV, or 15% of the largest."}, "cohesion": {"method": "The cell is parted between its two materials by 13 Å of vacuum, with a dipole correction, and relaxed. The change in the work of separation is the guest's energy on the faces less that in its lowest form at the interface (Rice and Wang's measure), so a positive one strengthens it and a negative one embrittles it. This is ideal brittle parting, with no plasticity, and it matters only as far as the guest gathers there. r²SCAN relaxed 6 of the potential's forms on the faces. Some places that would also draw an added Mo atom out of the perfect crystal aren't counted for an added guest. The two materials stay joined at the cell's second interface.", "lab_check": "This sort missed its lab check, of the sign of a guest's effect on adhesion. With the guest in the lowest form that counted on either face, r²SCAN (in some cases r²SCAN+rVV10) had the right sign in 12 of 13 cases where it lowers a measured adhesion, and in 6 of 11 where it raises one (3 of 11 before we found values on oxides' faces unsound, and stopped counting them). With the guest kept on the wire's face those were 9 of 13 and 9 of 11. Most of the measurements are loose, and a bare face can be far more reactive than a real one.", "doubts": ["Some of these results are doubtful; see the notes after them."], "with_the_guest_on_the_face_of_the_wire": {"form": "in place of Mo, in the outermost plane of the face of Mo", "r²SCAN": {"site_without_the_guest": {"neighbours": "9 Mo at a mean 2.87 Å"}, "guest_to_neighbours_A": {"Mo": [2.74, 2.75, 2.77, 2.78, 2.87, 3.07, 3.08, 3.1, 3.12]}, "largest_move_of_the_host_A": 0.09, "guest_Bader_charge_e": -0.3, "change_in_work_function_eV": -0.01, "segregation_energy_eV": -1.57}, "change_in_work_of_separation_eV_per_guest": {"r²SCAN": -1.3, "PBEsol": -1.29, "RPBE": -1.27}}, "with_the_guest_on_the_face_of_the_other_material": {"form": "added, 1.6 Å beyond the outermost plane of the face of TiN", "r²SCAN": {"guest_to_neighbours_A": {"N": [2.28, 2.29, 2.36], "Ti": [3.07, 3.07, 3.09]}, "largest_move_of_the_host_A": 0.1, "guest_Bader_charge_e": 0.78, "change_in_work_function_eV": -0.72}}, "notes_on_the_results": {"doubts": ["Relaxed again without the guest, the host of the form on the Mo ends in another form, 1.34 eV below the clean parted cell in r²SCAN. The guest's energies there count from that host. If it takes that form only once the guest has gone, they're too high by as much.", "So its faces are metastable, and the value of a guest that disturbs them is unsure by up to about 1.4 eV."]}}, "structure": {"about": "The lowest form at the interface, relaxed in r²SCAN, in Å, from the guest outwards. The interface is normal to z.", "cell": [[7.276, 2.573, 0.0], [-1.819, 12.863, 0.0], [-0.276, -3.55, 21.373]], "atoms": "Ga 0.00 0.00 0.00; Mo -0.37 1.29 2.32; Mo -0.91 -1.22 -2.23; Mo 0.92 -2.57 0.02; Mo -2.73 0.10 0.02; Mo 2.75 0.07 0.00; Mo 0.96 1.40 -2.23; Mo -0.81 2.69 0.02; Mo 1.39 -1.24 2.28; Mo 1.81 -1.19 -2.16; Mo -1.85 -2.51 0.02; Mo -1.74 1.37 -2.20; Mo -1.60 -1.32 2.34; Mo 1.90 2.68 0.03; Mo 2.68 1.23 2.37; N 1.15 0.47 3.58; N -1.82 0.46 3.59; N -0.14 -2.13 3.56; Mo -3.33 1.24 2.35; Mo 0.03 -3.79 -2.19; Mo 3.63 -2.52 0.05; Mo 0.02 0.10 -4.43; Mo -3.53 2.70 0.00; Mo 3.67 1.38 -2.21; Mo 0.06 3.95 -2.21; Mo -0.10 -3.89 2.32; Mo 0.98 3.80 2.36; N -0.47 2.99 3.62; Ti -0.30 -0.41 4.81; Mo -1.99 3.80 2.34; N 2.76 -2.14 3.57; Mo 0.95 -2.49 -4.39; Mo -2.70 -3.79 -2.20; Mo -0.89 -5.09 0.06; N -3.10 -2.12 3.57; Mo 2.78 -3.79 -2.20; Mo -2.71 0.10 -4.44; Mo 2.76 0.10 -4.41; Mo -2.67 3.94 -2.21; Mo -0.86 2.67 -4.46; Mo 2.78 3.95 -2.22; Mo 2.80 -3.90 2.32; N 2.49 3.02 3.62; Mo 1.02 5.26 0.02; Mo -1.79 -2.49 -4.40; Mo -2.98 -3.88 2.31; Mo 1.87 -5.08 0.05; Ti 1.07 2.16 4.85; Mo 1.85 2.67 -4.45; Ti 2.66 -0.42 4.80; Mo -1.72 5.25 0.02; Ti -1.88 2.14 4.87; N -3.42 2.99 3.64; Ti 1.26 -3.02 4.82; Ti -3.26 -0.40 4.84; Ti -1.67 -3.00 4.81; N 1.32 -4.76 3.61; N -1.58 -4.75 3.60; N -0.37 1.28 6.04; Mo 3.67 -2.48 -4.36; N 1.20 -1.29 6.00; Mo -3.57 2.66 -4.45; N -1.74 -1.29 6.00; N 2.58 1.28 6.02; N 0.94 5.54 3.64; Mo -0.86 -5.07 -4.39; Mo -0.87 -1.19 -6.63; Ti -0.48 4.70 4.91; Mo 0.97 1.36 -6.68; Mo -0.85 6.51 -2.20; Mo 1.88 -1.17 -6.56; Mo 0.98 5.23 -4.45; Mo -1.77 -6.35 -2.19; Mo 1.88 -5.06 -4.40; Mo 1.29 -6.50 2.33; N -3.32 1.29 6.07; Mo -1.74 1.36 -6.71; Mo -1.74 5.23 -4.43; Mo -1.60 -6.49 2.32; Mo 1.88 6.52 -2.21; Mo 2.37 6.36 2.33; N -0.20 -3.88 6.04; Ti 2.45 4.71 4.89; N 1.01 3.85 6.09; N 4.22 -4.77 3.62; Ti 1.13 0.42 7.26; Ti -0.16 -5.60 4.88; N -1.93 3.85 6.10; Ti -1.82 0.40 7.27; Ti -0.25 -2.16 7.27; Mo 0.06 -3.78 -6.58; Ti -3.40 4.69 4.90; N 2.73 -3.88 6.06; Mo 3.70 1.36 -6.66; N -3.14 -3.87 6.01; Mo 0.04 3.97 -6.74; Ti -0.44 2.97 7.32; Ti 2.76 -5.60 4.89; Ti -3.09 -5.60 4.84; Mo -2.68 -3.76 -6.60; Ti 2.67 -2.17 7.28; Mo -2.64 -7.64 0.05; Mo 2.79 -3.79 -6.60; N -0.16 -7.33 3.63; Ti -3.19 -2.16 7.26; Mo -2.67 3.98 -6.71; Ti 2.51 2.97 7.29; Mo 2.79 3.96 -6.75; N -0.32 -0.44 8.47; Ti -3.38 2.97 7.36; Ti 1.27 -4.74 7.33; N 1.06 2.12 8.52; Ti -1.67 -4.74 7.30; N 2.62 -0.43 8.46; Mo 0.00 -0.01 -8.96; N 1.30 -6.46 6.10; N -1.62 -6.46 6.08; N -1.89 2.12 8.57; Mo 1.05 -2.38 -8.70; N 1.21 -3.00 8.50; N -3.27 -0.45 8.50; N -1.72 -3.00 8.47; N 2.41 6.42 6.10; Mo -0.87 2.62 -8.84; Ti 0.96 5.55 7.38; Mo 2.82 0.00 -8.92; Mo -2.76 -0.06 -8.97; Mo 2.80 7.79 -4.42; Mo -0.84 6.54 -6.69; Mo -1.62 -2.59 -8.89; Mo 1.81 2.60 -8.90; Mo 1.87 6.56 -6.69; Ti 4.20 -4.74 7.36; Ti -0.38 1.25 9.73; Ti 1.16 -1.26 9.67; N -0.48 4.69 8.63; Mo 3.68 -2.49 -8.80; Mo -3.54 2.62 -8.86; Ti -1.76 -1.29 9.70; Mo -3.59 6.51 -6.61; N 2.45 4.69 8.59; Ti 2.58 1.26 9.73; Mo -0.94 -5.14 -8.78; N -0.18 -5.59 8.59; Ti -3.31 1.23 9.77; Ti -0.15 -7.31 7.39; Ti -0.26 -3.82 9.69; N 1.42 -1.00 -10.30; N -1.44 -1.03 -10.34; Mo 1.11 5.35 -9.02; N 0.01 1.47 -10.45; Ti 1.02 3.82 9.79; Mo -1.60 5.32 -9.04; N 2.74 -5.60 8.62; N -3.13 -5.58 8.53; Ti -1.93 3.87 9.86; N 0.01 -3.67 -10.15; Ti 2.66 -3.84 9.73; Ti -3.19 -3.82 9.66; N 2.97 1.54 -10.35; N -2.95 1.39 -10.51; N 4.29 -1.00 -10.26; N -1.57 3.85 -10.47; N 1.36 3.91 -10.51; N 3.20 -3.89 -10.28; Ti -1.67 -6.42 9.78; Ti 1.27 -6.45 9.89; N -1.60 -8.17 8.63; Mo -0.05 7.97 -9.01; N -0.17 6.39 -10.36; Mo 2.84 7.90 -8.99; N 2.73 6.36 -10.35; N -3.03 6.36 -10.32; Ti 4.23 -6.44 9.84"}, "run_times": ["relaxations with the learned potential PET-MAD, which propose the guest's sites, 3 runs (128 to 174 atoms): 129 to 236 s each on 16 vCPUs (AMD EPYC).", "r²SCAN relaxation, 13 runs (128 to 174 atoms): 151 to 632 s each on 8 vCPUs (AMD EPYC, AMD EPYC 9755, Intel Xeon).", "r²SCAN single point, with a search for lower electronic states, in the DFT code, 2 runs (128 to 174 atoms): 35 to 81 s each on one H200.", "r²SCAN single point, with a search for lower electronic states, in the DFT code, 9 runs (128 to 174 atoms): 759 to 2,950 s each on 16 vCPUs (AMD EPYC, AMD EPYC 9755, Intel Xeon, Intel Xeon 6975P-C).", "PBEsol stresses of the perfect crystal, for its lattice, in the DFT code (1 atoms): 5 s on 16 vCPUs (AMD EPYC).", "PBEsol single point, with a search for lower electronic states, in the DFT code, 2 runs (128 atoms): 269 to 325 s each on 16 vCPUs (AMD EPYC, Intel Xeon).", "RPBE stresses of the perfect crystal, for its lattice, in the DFT code (1 atoms): 4 s on 16 vCPUs (AMD EPYC).", "RPBE single point, with a search for lower electronic states, in the DFT code, 2 runs (128 atoms): 164 to 646 s each on 16 vCPUs (AMD EPYC, Intel Xeon).", "PBEsol single point, with a search for lower electronic states, in the DFT code, 5 runs (174 to 175 atoms): 33 to 46 s each on one H100.", "PBEsol single point, with a search for lower electronic states, in the DFT code, 2 runs (174 atoms): 30 to 34 s each on one H200.", "RPBE single point, with a search for lower electronic states, in the DFT code, 5 runs (174 to 175 atoms): 28 to 48 s each on one H100.", "RPBE single point, with a search for lower electronic states, in the DFT code, 2 runs (174 atoms): 33 to 40 s each on one H200.", "r²SCAN relaxation (174 atoms): 18 s on one H200.", "r²SCAN relaxation, 5 runs (174 to 175 atoms): 520 to 1,353 s each on 16 vCPUs (AMD EPYC, AMD EPYC 9755).", "r²SCAN relaxation, 3 runs (174 to 175 atoms): 20 to 32 s each on one H100.", "r²SCAN single point, with a search for lower electronic states, in the DFT code, 5 runs (174 to 175 atoms): 93 to 128 s each on one H100."]}